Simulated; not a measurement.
{"formula": "Y3ScO6", "space_group": "Ia-3", "property": "point defect", "of": {"defect": "Y vacancy"}, "method": {"name": "HSE06 supercell at one k-point, with the atoms held where r²SCAN left them after a search in PBEsol, and corrected for its size", "program": "VASP 6.6.1, with our DFT code for the band gap and the permittivities, and pydefect 0.10.1 for the correction", "known_error": "This sort of defect wasn't checked systematically, but donors' levels deeper than 0.1 eV were 0.3 eV from measured ones on average, and anion vacancies' 0.5 eV; it binds localised holes less deeply than our study in r²SCAN, by up to 2 eV in the widest gaps."}, "notes": ["VASP then ran HSE06 on six of the defect's structures and on the perfect cell, with the atoms held. Those are the states that were stable in r²SCAN or might become so, and the hybrid hasn't tested any other charge. The valence-band top is the perfect cell's highest level, moved by r²SCAN's step from its k-point to the true top, and the gap of 5.4 eV is HSE06's by our DFT code.", "At a charge of −1 or above, the vacancy's holes can bond the anions around it in many ways. So further starting structures brought those anions together, or moved one towards the empty site. The most promising new structures, if any, were also relaxed in r²SCAN, and count where it finds them clearly lower. A still lower one isn't ruled out.", "Each charge's spin was chosen at a k-point that splits degenerate levels, and in PBEsol unless another came close there, so a higher one may be the true one. Only the nearest neighbours are listed, so longer bonds may be left out.", "The remaining notes are on the crystal's structure and ground state.", "The gap in r²SCAN is typically 20 to 30% too narrow, by our tests."], "caution": "Some of these results are doubtful; see the notes after them.", "values": {"host_band_gap_eV": 5.37, "stable_charges": null, "transition_levels": [{"charges": "+3/0", "above_valence_band_eV": null, "below_conduction_band_eV": null}, {"charges": "0/-3", "above_valence_band_eV": null, "below_conduction_band_eV": null}]}, "structure": {"cell": {"a": 10.421}, "sites": [["Y", "24d", 0.2856, 0, 0.25], ["Sc", "8a", 0, 0, 0], ["O", "48e", 0.0921, 0.1357, 0.6277]], "relaxed_in": "r²SCAN", "starting_structure": "an ordered model of a disordered alloy, made by putting other elements into a structure from the Materials Project or the Crystallography Open Database and relaxing it with the learned potential PET-OMat"}, "ground_state": {"method": "r²SCAN", "program": "our DFT code", "energy_above_hull_meV_per_atom": 29, "magnetic_order": "none"}, "notes_on_the_results": {"notes": ["Charges from +3 to −3 were calculated, in a supercell of 80 atoms whose images lie 10.4 Å apart. There, at one mean-value k-point, away from Γ, VASP relaxed 59 defect structures with PBEsol, and then, with r²SCAN, the best at each charge that the defect held. A relaxation stops, often at its first step in the second functional, once it is predicted to gain under 4 meV more in the first or 8 meV in the second, and that gain is counted. One that runs out of steps may have up to 50 meV left. The size correction (after Kumagai and Oba) uses a static permittivity of 14.5.", "As the Fermi level rises through the gap, the defect's charge seems to go from +3 to 0, then −3. (+3/0) isn't settled: at a charge of +2, a further electron may well be held like the one before it, but this method can't show by how much. Whatever that state's energy, the charges +3 and +1 cross 0.89 eV above the valence-band top and 4.48 eV below the conduction-band bottom. The charge of 0 may not be stable at all, since the state at a charge of +2 may lie lower. (0/−3) isn't settled: at a charge of −1, a further hole may well be held like the one before it, but this method can't show by how much. The charge of 0 may not be stable at all, since the state at a charge of −1 may lie lower.", "Counting from the valence-band top, the study from r²SCAN's energies, in the same gap, has (+3/+1) unsettled at 0.76 eV; (+1/0) at 1.12 eV; (0/−2) unsettled at 1.56 eV; (−2/−3) at 1.97 eV. That study's energy at a charge of −2 isn't plain r²SCAN's, whose self-interaction tends to spread a carrier. The trapped hole's energy is taken from its orbital, as calculated in the same structure without that carrier. Not all of that study's levels are settled.", "At a charge of −3, its 6 nearest O (at first 2.25 to 2.29 Å away) move about 0.25 Å outwards. At a charge of 0, with one unpaired electron and 93% of the atoms' spin on two O, its 6 nearest O (at first 2.25 to 2.29 Å away) move by up to 0.3 Å outwards and 0.3 Å inwards, and two O have formed a bond of 1.36 Å. At a charge of +3, with two unpaired electrons and 79% of the atoms' spin on four O, one O atom nearby moves 1.0 Å towards the site, and then has 1 O at 1.43 Å, while 3 other O atoms move 0.5 to 0.9 Å, and 4 atoms have between them formed 2 O–O bonds of 1.36 to 1.43 Å.", "At a charge of +1, HSE06 leaves a force of 2.0 eV/Å, net of any in the perfect cell, on an atom of a localised state that misses being stable by 0.10 eV, so that state might gain up to some tenths of an eV by relaxing. With self-interaction taken out, the study in r²SCAN traps a hole 1.97 eV from the valence-band top, at a charge of −2. Methods can differ by half an eV or more on such a carrier, even on one structure.", "These further numbers aren't settled. By HSE06's own states, at +3, +1, 0, −2 and −3, (+3/0) lies 0.84 eV above the valence-band top, and (0/−3) lies 1.79 eV above the valence-band top.", "The study in r²SCAN has these doubts, which the hybrid hasn't tested. With the Fermi level at the conduction-band bottom, Sc on Y's site and a distant vacancy of Sc together cost 0.6 eV less, so there this vacancy may turn into such a pair.", "HSE06 often makes so wide a gap too narrow, by a few tenths of an eV or, in the widest, by over 2 eV, so levels may lie further from one edge or both than is given, and one just inside the true gap may be missed.", "The remaining notes are on the crystal's structure and ground state.", "The crystal lies 29 meV per atom above another structure of this formula, one built by analogy with a form of Ho₃ScO₆, in space group R-3."]}, "run_times": {"this_property": ["Our DFT code, r²SCAN single point (40 atoms, 3×3×3 k-mesh): 14 s on 4 vCPUs (Intel Xeon).", "Our DFT code, HSE06 single point with band energies (40 atoms, 2×2×2 k-mesh, bands at 1 k-point): 62 s on 16 vCPUs (AMD EPYC).", "Our DFT code, r²SCAN single point with band energies (40 atoms, 32 k-points, bands at 4 k-points): 19 s on 4 vCPUs (Intel Xeon).", "Our DFT code, r²SCAN DFPT Γ-point phonons, permittivity and Born charges with their ground state (40 atoms, 3×3×3 k-mesh, further k-points of its own for the field's response): 97 s on 16 vCPUs (AMD EPYC).", "pydefect, finite-size charge corrections, 78 runs: 2 to 6 s each on 4 vCPUs, summing to 3.4 min.", "Its runs, timed or not, include those on the perfect crystal, and the semilocal search for the defect's structures."]}}